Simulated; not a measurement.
{"material": "amorphous Sn₈₀Ge₂₀ oxide", "nominal_atomic_percent": {"Ge": 6.67, "O": 66.67, "Sn": 26.67}, "how_its_cells_were_made": "The learned potential PET-MAD-S 1.6 cooled 6 melts of about 102 atoms (starting temperature 3300 to 3800 K) at 72 to 84 K/ps, with its pressure corrected to DFT's, to 45% of their starting temperature, and then to 300 K in a few ps. VASP, in r²SCAN+rVV10 without spin, then relaxed each glass's atoms and volume at 0 K. Springs kept the hot anions from pairing. So fast a quench leaves more disorder than a real glass has, and the composition may really crystallise or unmix.", "cell": "Number 5 of 6. One cell's values scatter about the glass's.", "atoms_in_the_cell": {"Ge": 7, "O": 68, "Sn": 27}, "structure": {"method": "A learned potential's quench, last relaxed in r²SCAN+rVV10 by our DFT code.", "cubic_cell_side_angstrom": 10.829, "positions_angstrom": {"Ge": [[7.21, 2.02, 2.29], [8.92, 6.43, 2.81], [8.84, 9.02, 10.46], [10.07, 7.56, 8.54], [5.63, 6.51, 10.03], [2.64, 7.7, 4.15], [4.16, 1.53, 3.02]], "O": [[2.45, 6.4, 2.96], [0.93, 7.84, 8.86], [7.01, 3.56, 2.98], [3.18, 3.53, 8.63], [3.79, 0.2, 4.16], [7.92, 6.17, 6.31], [9.67, 9.75, 4.18], [10.0, 4.25, 6.08], [4.23, 5.84, 9.1], [6.48, 9.43, 2.58], [5.57, 6.97, 1.01], [9.59, 7.39, 10.45], [3.71, 5.21, 6.04], [6.86, 8.34, 5.19], [1.93, 7.18, 5.7], [10.53, 2.73, 8.55], [3.08, 1.39, 1.63], [5.64, 1.23, 2.17], [7.33, 6.14, 3.57], [6.26, 10.68, 8.31], [8.77, 8.0, 2.05], [0.8, 10.83, 2.21], [1.5, 8.88, 3.56], [1.38, 4.65, 4.75], [7.22, 9.69, 0.07], [4.88, 10.05, 6.28], [10.53, 1.24, 5.79], [6.15, 4.36, 6.65], [3.9, 2.86, 4.11], [9.0, 9.0, 8.71], [7.19, 6.74, 9.32], [8.47, 0.99, 2.86], [3.18, 8.49, 7.88], [6.54, 0.46, 4.6], [4.3, 4.26, 1.69], [9.71, 10.07, 0.71], [10.49, 4.61, 10.57], [8.06, 5.51, 1.27], [1.11, 1.83, 3.8], [4.9, 10.68, 10.76], [5.01, 5.48, 3.86], [1.7, 3.93, 2.15], [10.33, 5.44, 2.57], [4.88, 2.23, 10.02], [8.49, 0.99, 9.3], [3.15, 0.25, 8.31], [5.93, 4.8, 10.67], [5.09, 8.27, 9.79], [1.11, 7.53, 0.83], [3.68, 9.11, 1.95], [1.74, 10.26, 5.96], [2.22, 5.07, 10.56], [9.75, 7.0, 4.45], [5.18, 7.18, 7.0], [1.79, 2.33, 10.49], [8.43, 10.34, 6.56], [2.43, 2.44, 6.36], [0.2, 0.04, 8.57], [1.36, 5.4, 7.6], [8.09, 3.89, 9.22], [10.11, 2.27, 1.16], [9.58, 5.85, 8.36], [8.1, 2.23, 6.91], [10.29, 7.82, 6.73], [7.47, 2.12, 0.5], [4.97, 1.76, 6.7], [4.3, 8.02, 4.48], [2.12, 10.12, 10.51]], "Sn": [[3.11, 6.53, 7.44], [3.18, 4.6, 3.47], [9.32, 2.57, 10.26], [6.55, 0.79, 10.1], [1.12, 2.03, 1.71], [6.13, 6.25, 5.4], [5.36, 8.98, 0.93], [0.64, 10.69, 4.31], [6.76, 0.76, 6.49], [8.8, 8.48, 5.58], [1.67, 9.64, 8.54], [0.2, 6.04, 5.77], [8.58, 9.92, 2.41], [9.63, 0.88, 7.55], [5.45, 9.64, 4.3], [0.95, 5.62, 1.26], [1.17, 4.01, 9.15], [1.76, 9.22, 1.47], [5.15, 8.97, 7.93], [8.19, 4.37, 7.19], [3.29, 0.97, 10.27], [6.16, 5.19, 2.09], [4.06, 4.1, 10.47], [8.61, 5.62, 10.2], [3.32, 0.6, 6.25], [4.25, 3.56, 6.9], [0.68, 2.94, 5.43]]}}, "density": {"method": "The volume that VASP's r²SCAN+rVV10 gave after the learned potential's quench.", "known_error": "It was 4% from the measured density (root mean square) in 45 oxide glasses and dense films.", "g_per_cm3": 6.28}, "thermal_conductivity": {"method": "Calculated by the harmonic theory of Allen and Feldman, in r²SCAN+rVV10 without spin, by our plane-wave PAW DFT code. That relaxed the cell's atoms again at its volume, to 0.003 eV/Å, and found its force constants by perturbation theory, at 500 eV and Γ. They were interpolated to 4×4×4 wavevectors, with the long-ranged forces of the Born charges. A mode's diffusivity sums its couplings to the others by the heat flux, and we gave that sum's delta function a Gaussian's standard deviation of 1.1 meV, which is four spacings of the lower half of the modes. The modes have Bose–Einstein statistics, and the structure is frozen at every temperature. Anharmonicity, the long free paths of sound waves, any electrons' heat and a film's interfaces are left out.", "known_error": "It usually reads low, and it failed its check on films. For about 55 bulk oxide glasses at room temperature, it gave a median 0.8 of the measured value, and 0.65 to 1.1 for eight in ten. About a quarter of those were measured as diffusivities, which we multiplied by our own heat capacities. For 19 oxide and nitride films the median was 0.8 too, but that range was 0.5 to 1.6, and it predicted the changes between one laboratory's films no better than assuming none. In–Zn and In–Ga–Zn oxides read 0.45 to 0.75, and no oxide of Hf or Zr could be checked. Other temperatures are nearly unchecked, and the cold values can be much lower still, as Si₃N₄'s was at 100 K.", "at_300_k_w_per_m_k": 0.82, "along_x_y_and_z_at_300_k_w_per_m_k": [0.825, 0.859, 0.774], "by_temperature_w_per_m_k": {"100 K": 0.451, "150 K": 0.599, "200 K": 0.7, "250 K": 0.77, "300 K": 0.82, "400 K": 0.881, "500 K": 0.914, "600 K": 0.934}}, "dielectric_response": {"method": "Perturbation theory in r²SCAN+rVV10 by our DFT code, on a shifted 2×2×2 mesh, with the ions' part from the harmonic modes at Γ. One soft mode can dominate that part in a cell.", "known_error": "These weren't themselves checked against measurements. In 356 oxide cells both constants were a median 2% above those of a method in VASP, whose static constant erred by about 25% against measured oxides. That one was 1.6 to 1.8 times too high for five of nine films with much La or Zr, and only 0.4 to 0.6 of the four highest measured constants, those of Nb₂O₅, SrTa₂O₆, LaLuO₃ and a bismuth borate.", "electronic_dielectric_constant": 4.25, "static_dielectric_constant": 14.8, "mean_born_charges_e": {"Ge": 3.57, "O": -2.04, "Sn": 4.21}}, "run_times": ["r²SCAN+rVV10 relaxation, perturbation theory with a field and Allen–Feldman sums in our DFT code (102 atoms): 707 s on 16 vCPUs (AMD EPYC)."]}